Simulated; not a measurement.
{"formula": "TiRuB", "space_group": "Pbam", "property": "electric field gradients and quadrupole couplings", "method": {"name": "r²SCAN", "program": "dft", "known_error": "In our tests on 74 crystals, 83 quadrupole couplings of various elements lay typically 10% from the measured ones, and within 25% four times in five, though small ones can be far off."}, "notes": ["The gradients are for atoms at rest. Vzz is the tensor's principal value of largest size. A coupling is the size of eQVzz/h, for the isotope's tabulated quadrupole moment Q (Stone, IAEA, INDC(NDS)-0833, 2021). A site's number counts its element's sites in the structure's order."], "caution": "Some of these results are doubtful; see the notes after them.", "values": {"sites": {"Ti1": {"Vzz_1e21_V_per_m2": -0.49, "asymmetry": 0.79, "isotope": "49Ti", "quadrupole_coupling_size_MHz": 2.93, "highest_NQR_line_MHz": 0.586}, "Ti2": {"Vzz_1e21_V_per_m2": -1.41, "asymmetry": 0.51, "isotope": "49Ti", "quadrupole_coupling_size_MHz": 8.44, "highest_NQR_line_MHz": 1.76}, "Ti3": {"Vzz_1e21_V_per_m2": 0.58, "asymmetry": 0.95, "isotope": "49Ti", "quadrupole_coupling_size_MHz": 3.44, "highest_NQR_line_MHz": 0.665}, "Ru1": {"Vzz_1e21_V_per_m2": 6.19, "asymmetry": 0.6, "isotope": "101Ru", "quadrupole_coupling_size_MHz": 68.8, "highest_NQR_line_MHz": 19.5}, "Ru2": {"Vzz_1e21_V_per_m2": 6.53, "asymmetry": 0.6, "isotope": "101Ru", "quadrupole_coupling_size_MHz": 72.6, "highest_NQR_line_MHz": 20.5}, "Ru3": {"Vzz_1e21_V_per_m2": 7.29, "asymmetry": 0.36, "isotope": "101Ru", "quadrupole_coupling_size_MHz": 81.1, "highest_NQR_line_MHz": 23.7}, "B1": {"Vzz_1e21_V_per_m2": 0.06, "asymmetry": 0.53, "Vzz_axis": "at 80° to its shortest bond (to Ru)", "isotope": "11B", "quadrupole_coupling_size_MHz": 0.055, "highest_NQR_line_MHz": 0.029}, "B2": {"Vzz_1e21_V_per_m2": -0.18, "asymmetry": 0.29, "Vzz_axis": "at 68° to its shortest bond (to B)", "isotope": "11B", "quadrupole_coupling_size_MHz": 0.177, "highest_NQR_line_MHz": 0.09}, "B3": {"Vzz_1e21_V_per_m2": -0.38, "asymmetry": 0.58, "Vzz_axis": "at 80° to its shortest bond (to B)", "isotope": "11B", "quadrupole_coupling_size_MHz": 0.373, "highest_NQR_line_MHz": 0.197}}}, "structure": {"cell": {"a": 8.807, "b": 15.309, "c": 3.054}, "sites": [["Ti", "4g", 0.012, 0.0976, 0], ["Ti", "4g", 0.181, 0.7076, 0], ["Ti", "4g", 0.1914, 0.4928, 0], ["Ru", "4h", 0.0224, 0.5957, 0.5], ["Ru", "4h", 0.0696, 0.231, 0.5], ["Ru", "4h", 0.2181, 0.8604, 0.5], ["B", "4g", 0.108, 0.3318, 0], ["B", "4h", 0.1034, 0.9967, 0.5], ["B", "4h", 0.2131, 0.0996, 0.5]], "relaxed_in": "r²SCAN", "starting_structure": "a guess, made by putting other elements into another crystal's structure, and relaxing or resizing it with learned potentials"}, "ground_state": {"method": "r²SCAN", "program": "dft", "energy_above_hull_meV_per_atom": 9, "magnetic_order": "none"}, "notes_on_the_results": {"notes": ["By Löwdin's projections, B1's p orbital along the axis of Vzz holds 0.92 electrons, and the two across it 0.89 each on average; B2's p orbital along the axis of Vzz holds 0.96 electrons, and the two across it 0.89 each on average; B3's p orbital along the axis of Vzz holds 0.99 electrons, and the two across it 0.89 each on average. These counts move charge from anions to cations, so they compare only between sites with like neighbours, and to about 0.03 electron. In our tests an imbalance of under 0.2 electron followed the gradient poorly.", "At Ti1, Ti2, Ti3, Ru1, Ru2 and Ru3, a coarser mesh of k-points may change the gradient by up to a quarter, or by 0.04 × 10²¹ V/m² where it is small.", "Where the asymmetry is near 1, Vzz's sign and axis say little."]}, "run_times": {"this_property": ["r²SCAN single point with electric field gradients, 2 runs (36 atoms): 22 s (120 k-points) and 86 s (252 k-points) on 16 vCPUs (Intel Xeon).", "r²SCAN single point (36 atoms, 240 k-points): 64 s on 16 vCPUs (Intel Xeon).", "Together these used 46 vCPU-minutes."]}}